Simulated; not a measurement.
{"formula": "La3NiAl4", "space_group": "Pmmn", "property": "optical response and colour of a metal", "method": {"name": "r²SCAN", "program": "dft", "known_error": "In our tests on 21 metals, its reflectance near 633 nm missed the measured one by 4 percentage points in the median, but by 19 to 28 in copper, TiN and AuAl₂, and in an earlier test by 38 in VN."}, "notes": ["The spectrum is that of independent particles, without local fields or spin–orbit coupling. The free electrons' damping isn't calculated, but taken as 0.1 eV. The transitions between bands are smeared by 0.1 eV, and their lifetimes, which would smooth peaks and dips, are left out.", "A reflectance is a flat surface's at normal incidence, and the colour is that of its mirror reflection in daylight. They and ε are means over polarisations. The film is free-standing and has that mean ε, and the sunlight is AM1.5G. The sphere is far smaller than the wavelength, and a value for a range is a mean over photon energy.", "r²SCAN misplaces the f levels of La, so the transitions from or to them are unreliable.", "The lowest plasmon is taken as the first energy at which ε₁ rises through zero with an ε₂ under 2, or under 5 if that zero is sharp. The strongest peak of energy loss can lie far higher. Over 8 eV ε₁ often grazes zero, so the plasmon can be many eV wide, and another zero could have counted. Its energy hasn't been tested against measurement."], "structure": {"origin_choice": 2, "cell": {"a": 5.768, "b": 11.042, "c": 6.143}, "sites": [["La", "2a", 0.25, 0.25, 0.0345], ["La", "4e", 0.25, 0.5148, 0.6989], ["Ni", "2b", 0.25, 0.75, 0.816], ["Al", "4e", 0.25, 0.626, 0.1763], ["Al", "4f", 0.0059, 0.25, 0.522]], "relaxed_in": "r²SCAN", "starting_structure": "a calculated one from the Alexandria database"}, "values": {"unscreened_plasma_energy_of_free_electrons_eV": 2.5, "least_unscreened_plasma_energy_over_polarisations_eV": 2.21, "polarisation_of_plasmon_and_onset": "along a", "lowest_plasmon_eV": 12.37, "interband_onset_eV": null, "reflectance_percent": {"450 nm": 55, "550 nm": 58, "633 nm": 57, "650 nm": 58}, "permittivity_at_633_nm": {"ε1": -1.5, "ε2": 23}, "interband_ε2": {"0.5 eV": 57, "0.75 eV": 48, "1 eV": 33, "1.25 eV": 29, "1.5 eV": 28, "2 eV": 23, "3 eV": 12, "5 eV": 7.5}, "plasmonic_quality_−ε1/ε2_at_633_nm": 0.06, "colour_CIELAB": {"L*": 80, "a*": -1, "b*": 3, "C*": 3}, "sunlight_absorbed_by_an_opaque_piece_percent": 42, "daylight_through_a_10_nm_film_percent": 22, "width_of_hyperbolic_range_eV": 0.0, "absorption_of_a_small_sphere_in_water_um2_per_um3": {"400 to 700 nm": 17, "700 to 1350 nm": 4.7}, "mean_interband_ε2_from_800_to_2500_nm": 38}, "ground_state": {"method": "r²SCAN", "program": "dft", "energy_above_hull_meV_per_atom": 86, "magnetic_order": "none"}, "notes_on_the_results": {"notes": ["The free electrons' plasma energy is 2.50 eV (2.9 along a, 2.3 along b and 2.2 along c). The plasmon is given for light polarised along a, where the crystal conducts best. That polarisation's ε₁ first rises through zero at 0.34 eV, but with an ε₂ of 87 that is too damped to count as a plasmon. The lowest zero that is sharp, or has little loss, is the plasmon at 12.37 eV.", "For light polarised along a, the ε₂ of the transitions between bands is already over 1 at 0.3 eV, the lowest energy that is looked at, so no onset is given. A clear window, in which it stays under 1 just above the plasmon, is looked for only where the plasmon lies under 5 eV.", "At 633 nm, by axis, ε is −3.2 + 17i along a, 0.32 + 30i along b and −1.7 + 23i along c. Depending on the polarisation, it reflects 55% along a, 60% along b and 57% along c, a contrast of 5 points.", "The absorption of a small sphere of it in water has no strong, clear peak between 0.5 and 5 eV, but rises to 71 μm² per μm³ by 5 eV. The sphere's plasmon needs ε₁ near −3.5 and a small ε₂.", "From 0.52 eV to 1.96 eV, ε₁ is negative for one polarisation and positive for another, and that is the widest of several such stretches. But to count as hyperbolic it has to be larger in size than ε₂ in both, and no such range is 0.05 eV wide. Within that stretch it comes nearest at 1.57 eV, where ε is −4.9 + 25i along a, 4.2 + 31i along b and 5.5 + 28i along c."]}, "run_times": {"this_property": ["r²SCAN single point with independent-particle optics (16 atoms, 150 k-points, 75-point k-mesh for the optics, 255 bands, k·p interpolation between the k-points): 3.9 min on 4 vCPUs (Intel Xeon)."]}}